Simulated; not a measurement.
{"formula": "Ti5TaFe4", "space_group": "P4/mmm", "property": "orbital make-up of the electronic states", "method": {"name": "r²SCAN, with Löwdin's projections of the states", "program": "our DFT code", "known_error": "In our tests on 61 crystals, our DFT code and VASP agreed within 0.05 eV on a centre and 1 point on a share nine times in ten, but another choice of orbitals often changes a share by 10 to 60% of itself, and typically moves a centre by 0.1 eV, or by 0.3 for an early metal's d and 0.7 for a metal's p."}, "notes": ["Our DFT code projects the states on free atoms' orbitals, made orthogonal by Löwdin's method, and our own script averages over energy, so counts and shares are approximate.", "A shell's centre is the mean energy of the middle 80% of its filled states, over all its element's atoms, and its marks are the means around their 10% and 90% points. Its count includes its share of the bonds, so a formally empty shell has one too.", "Energies are from the Fermi level, and states are counted down to −12 eV, or −17 for Ti 3d and Ta 5d. A shell may have gaps between its marks, so its centre is a mean and needn't be a level. Weight in a distant band can pull a mark far out, and the centre too.", "Densities of states are of both spins, and are converged to about 5%, except beside narrow peaks and in dips. Those at the Fermi level are averaged over about 0.1 eV, so beside a steep edge they take in its tail.", "The rest of the states lies in shells that aren't named, such as most elements' outer s, or in no orbital, as between the atoms. Most metals' empty p shells aren't projected on, so their neighbours' counts and shares take in part of that weight.", "These states are calculated without spin–orbit coupling, which would split Ta 5d.", "The remaining notes are on the crystal's structure and ground state.", "r²SCAN puts the magnetic metals Cr, Fe and Co too low in energy beside many of their compounds, so one that has been made can seem unstable, most of all where that element is among its competing phases."], "structure": {"cell": {"a": 2.949, "c": 15.705}, "sites": [["Ti", "1a", 0, 0, 0], ["Ti", "2g", 0, 0, 0.1868], ["Ti", "2g", 0, 0, 0.3733], ["Ta", "1d", 0.5, 0.5, 0.5], ["Fe", "2h", 0.5, 0.5, 0.0935], ["Fe", "2h", 0.5, 0.5, 0.2806]], "relaxed_in": "r²SCAN", "starting_structure": "a calculated one from the Alexandria database"}, "values": {"filled_shells": {"Ti 3d": {"electrons_per_atom": 2.9, "centre_eV": -2.29, "lower_mark_eV": -3.8, "upper_mark_eV": -0.8}, "Ta 5d": {"electrons_per_atom": 4.2, "centre_eV": -1.9, "lower_mark_eV": -3.7, "upper_mark_eV": -0.6}, "Fe 3d": {"electrons_per_atom": 7.0, "centre_eV": -2.06, "lower_mark_eV": -3.3, "upper_mark_eV": -1.2}}, "states_at_the_fermi_level_per_eV_per_atom": 0.38, "mean_states_per_eV_per_atom_in_ranges_from_the_fermi_level": {"−1.5 to 0 eV": 0.97, "−0.3 to 0 eV": 0.34, "0 to 0.3 eV": 0.5, "0 to 1.5 eV": 1.35}, "shares_at_the_fermi_level_percent": {"Ti 3d": 48, "Fe 3d": 19, "Ta 5d": 14, "the rest": 19}, "states_at_the_fermi_level_per_eV_per_atom_of_its_element": {"Ti 3d": 0.36, "Ta 5d": 0.54, "Fe 3d": 0.18}}, "ground_state": {"method": "r²SCAN", "program": "our DFT code", "energy_above_hull_meV_per_atom": 25, "magnetic_order": "none"}, "notes_on_the_results": {"notes": ["Within 1.5 eV of the Fermi level the density of states, per eV and atom and averaged over about 0.1 eV, is highest (2.56) at −1.45 eV. It stays above half of that from −2.48 to −0.98 eV, which reaches beyond those 1.5 eV. Within 1.5 eV of the Fermi level it is lowest (0.33) at −0.10 eV."]}, "run_times": {"this_property": ["Our DFT code, r²SCAN single point with density of states (10 atoms, 432 k-points, 2,420-point k-mesh for the density of states): 20 s on 16 vCPUs (AMD EPYC)."]}}